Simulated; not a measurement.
{"formula": "LiB2PO6", "space_group": "C2/c", "property": "refractive index and optical absorption", "method": {"name": "r²SCAN by independent particles, moved to HSE06's gap, without excitons, local fields, phonons or spin–orbit coupling", "program": "dft", "known_error": "In our tests on 54 crystals with direct gaps over 1.2 eV, it missed the refractive index measured below the gap by 3% on average, while Abbe numbers were about a quarter too high, and absorption near the edge was often only half the measured."}, "notes": ["The onsets share the error of HSE06's gap. In our tests on 19 crystals other than halides to which it gave over 6 eV, HSE06 missed the measured gap, mostly an edge of absorption, by 0.65 eV on average, and was usually too narrow.", "The remaining notes are on the crystal's structure and ground state.", "The gap in r²SCAN is typically 20 to 30% too narrow, by our tests."], "values": {"refractive_index_at_long_wavelengths": 1.62, "electronic_permittivity": 2.63, "refractive_index_at_589_nm": 1.63, "birefringence_at_long_wavelengths": 0.009, "birefringence_at_589_nm": 0.009, "abbe_number": 100, "onset_of_direct_absorption_at_1_per_μm_eV": 10.04, "onset_above_band_gap_eV": 1.15, "onset_of_direct_absorption_at_10_per_μm_eV": 10.41, "direct_absorption_at_589_nm_per_μm": 0, "efficiency_of_an_ideal_solar_cell_0.5_μm_thick_by_direct_absorption_percent": 0.0}, "structure": {"cell": {"a": 8.942, "b": 9.646, "c": 4.51, "beta": 115.42}, "sites": [["Li", "4e", 0, 0.0992, 0.25], ["B", "8f", 0.2259, 0.0725, 0.8439], ["P", "4e", 0, 0.7099, 0.25], ["O", "8f", 0.1029, 0.3792, 0.0497], ["O", "8f", 0.115, 0.1994, 0.6562], ["O", "8f", 0.1813, 0.037, 0.1051]], "relaxed_in": "r²SCAN", "starting_structure": "a calculated one from the Alexandria database"}, "ground_state": {"method": "r²SCAN", "program": "dft", "energy_above_hull_meV_per_atom": 45, "magnetic_order": "none"}, "notes_on_the_results": {"notes": ["Every transition is moved up by 1.25 eV, which makes the least direct gap 9.26 eV, as in HSE06. The band gap in HSE06 is 8.90 eV, and without phonons nothing is absorbed between the two.", "The transition across r²SCAN's least direct gap, at Γ, is weak: its Kane energy 2|p|²/m is 0.11 eV, as a mean over polarisations. The first transition at that point whose mean Kane energy is 1 eV or more lies 0.80 eV higher.", "Direct absorption that is under 1 per μm, but can still matter in a thick piece, begins at the least direct gap of 9.26 eV.", "Some polarisation reaches 1 per μm at 9.96 eV, and at 10.21 eV all of them do, a spread of 0.24 eV. The first polarisation lies along b and the last at 4° from c, 90° apart.", "Up to 16 eV, the mean ε₂, smoothed by 0.1 eV, has peaks of 3.3 at 12.2 eV and 3.3 at 14.6 eV."]}, "run_times": {"this_property": ["HSE06 single point with band energies (20 atoms, 36 k-points, bands at 3 k-points): 17 s on 16 vCPUs (Intel Xeon).", "r²SCAN single point with independent-particle optics (20 atoms, 90 k-points, 104 bands, k·p interpolation between the k-points): 70 s on 4 vCPUs (Intel Xeon).", "r²SCAN single point with independent-particle optics (20 atoms, 90 k-points, 1 k-point for the optics, 39 empty bands): 22 s on 4 vCPUs (Intel Xeon).", "Together these used 11 vCPU-minutes."]}}